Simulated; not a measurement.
{"formula": "Mn3VSe4", "space_group": "P-43m", "property": "electronic permittivity and Born charges", "method": {"name": "HSE06 perturbation theory, with the ions held, on the structure from r²SCAN+rVV10", "program": "dft", "known_error": "In our tests of HSE06 on 15 magnetic insulators, beside four in which it gave no value or didn't finish, the electronic permittivity was typically 6% from the measured one, and no crystal's mean error was much over 10%, except in two compounds of Eu, whose values were 20 and 51% too high."}, "notes": ["HSE06, or a U, can also open a gap in a crystal that is really a metal, and an insulator's response then doesn't apply to it.", "The remaining notes are on the crystal's structure and ground state.", "Without a U, r²SCAN+rVV10 can turn an insulating sulfide or selenide with moments into a metal, as r²SCAN did GaV₄S₈ in our tests, though most such metals had no gap in HSE06 either.", "r²SCAN+rVV10 can give a metal moments that are too large, or that the real one lacks, and can choose the wrong order.", "r²SCAN's large moments on Mn made several metals' volumes over 5% too large in our tests."], "caution": "Some of these results are doubtful; see the notes after them.", "values": {"electronic_permittivity": null, "refractive_index": null, "principal_refractive_indices": null, "birefringence": null, "reflectance_below_the_gap": null, "electronic_polarisability_Å3_per_formula_unit": null, "electronic_permittivity_tensor": null, "born_charges_e": null}, "structure": {"cell": {"a": 5.852}, "sites": [["Mn", "3c", 0, 0.5, 0.5], ["V", "1b", 0.5, 0.5, 0.5], ["Se", "4e", 0.2552, 0.2552, 0.2552]], "relaxed_in": "r²SCAN+rVV10", "starting_structure": "a calculated one from the Alexandria database"}, "ground_state": {"method": "r²SCAN+rVV10", "program": "dft", "energy_above_hull_meV_per_atom": 199, "magnetic_order": "ferrimagnetic"}, "notes_on_the_results": {"notes": ["No permittivity is given. In HSE06 this magnet came out with no gap, or almost none. Its states weren't searched in that functional, so that needn't be the lowest.", "The crystal has no gap in r²SCAN+rVV10, and a separate run found one of 1.30 eV in HSE06. That gap is from a start with the d or f orbitals filled another way, which ends 52 meV per atom below the usual start, with no atom moved. A run from such a start needn't keep the magnetic order."]}, "run_times": {"this_property": ["HSE06 single point (8 atoms, 54 k-points, spin-polarised): 70 s on 16 vCPUs (AMD EPYC)."]}}